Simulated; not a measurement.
{"formula": "C6H8N4", "space_group": "Pna2_1", "property": "orbital make-up of the electronic states", "method": {"name": "r²SCAN+rVV10, with Löwdin's projections of the states", "program": "our DFT code", "known_error": "In our tests on 61 crystals, our DFT code and VASP agreed within 0.05 eV on a centre and 1 point on a share nine times in ten, but another choice of orbitals often changes a share by 10 to 60% of itself, and typically moves a centre by 0.1 eV, or by 0.3 for an early metal's d and 0.7 for a metal's p."}, "notes": ["Our DFT code projects the states on free atoms' orbitals, made orthogonal by Löwdin's method, and our own script averages over energy, so counts and shares are approximate.", "A shell's centre is the mean energy of the middle 80% of its filled states, over all its element's atoms, and its marks are the means around their 10% and 90% points. Its count includes its share of the bonds, so a formally empty shell has one too.", "Energies are from the valence-band top, and states are counted down to −12 eV. A shell may have gaps between its marks, so its centre is a mean and needn't be a level. Weight in a distant band can pull a mark far out, and the centre too.", "The shares of the highest filled and the lowest empty state are means over any states that are degenerate with them. Those within 0.3 eV can differ, since a flatter band nearby can outweigh that state.", "The rest of the states lies in shells that aren't named, such as most elements' outer s, or in no orbital, as between the atoms."], "caution": "Some of these results are doubtful; see the notes after them.", "structure": {"cell": {"a": 10.637, "b": 7.703, "c": 7.069}, "sites": [["C", "4a", 0.0052, 0.1479, 0], ["C", "4a", 0.0571, 0.3076, 0.0344], ["C", "4a", 0.0672, 0.99, 0.0474], ["C", "4a", 0.1787, 0.3203, 0.1382], ["C", "4a", 0.1941, 0.0029, 0.1365], ["C", "4a", 0.242, 0.1629, 0.1834], ["H", "4a", 0.0411, 0.5744, 0.0129], ["H", "4a", 0.0636, 0.1557, 0.4549], ["H", "4a", 0.0852, 0.8602, 0.4299], ["H", "4a", 0.0762, 0.5458, 0.4006], ["H", "4a", 0.1576, 0.3569, 0.7238], ["H", "4a", 0.1681, 0.6726, 0.755], ["H", "4a", 0.2152, 0.736, 0.1413], ["H", "4a", 0.1965, 0.9661, 0.7467], ["N", "4a", 0.0054, 0.4565, 0.9748], ["N", "4a", 0.0233, 0.8351, 0.0163], ["N", "4a", 0.2188, 0.4756, 0.1795], ["N", "4a", 0.2448, 0.3539, 0.6676]], "relaxed_in": "r²SCAN+rVV10", "starting_structure": "a measured one from the Crystallography Open Database"}, "values": {"filled_shells": {"C 2p": {"electrons_per_atom": 2.5, "centre_eV": -5.73, "lower_mark_eV": -10.0, "upper_mark_eV": -1.4}, "H 1s": {"electrons_per_atom": 0.5, "centre_eV": -7.37, "lower_mark_eV": -10.5, "upper_mark_eV": -4.0}, "N 2p": {"electrons_per_atom": 4.0, "centre_eV": -5.07, "lower_mark_eV": -9.6, "upper_mark_eV": -1.1}}, "shares_within_0.3_eV_of_the_valence_band_top_percent": {"C 2p": 52, "N 2p": 46, "the rest": 1}, "shares_within_0.3_eV_of_the_conduction_band_bottom_percent": {"N 2p": 52, "C 2p": 44, "H 1s": 1, "the rest": 4}, "shares_of_the_highest_filled_state_percent": {"N 2p": 50, "C 2p": 48, "the rest": 1}, "shares_of_the_lowest_empty_state_percent": {"N 2p": 49, "C 2p": 45, "H 1s": 1, "the rest": 5}}, "ground_state": {"method": "r²SCAN+rVV10", "program": "our DFT code", "energy_above_hull_meV_per_atom": 161, "magnetic_order": "none"}, "notes_on_the_results": {"notes": ["What a shell has below the lowest energy that is counted, as in the 2s bands of N, O and F, is left out, so its count can be short. That limit may run through a band here, so the marks and centres of C 2p and H 1s may depend on it.", "The remaining notes are on the crystal's structure and ground state.", "In our tests on crystals of molecules, so narrow a gap in r²SCAN+rVV10 was typically 25 to 40% narrower than HSE06's, which may itself be too narrow."]}, "run_times": {"this_property": ["Our DFT code, r²SCAN+rVV10 single point with density of states (72 atoms, 48 k-points, 384-point k-mesh for the density of states): 2.5 min on 16 vCPUs (AMD EPYC)."]}}